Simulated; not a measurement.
{"step": "SiCl3I* → SiCl2I* + Cl*", "face": "δ-Ni₂Si(100)", "about": "Part of a network of reactions for the thermal atomic layer deposition of Ni2Si on itself. The slab was cut from the crystal at rev-vdW-DF2's lattice (a = 5.016, b = 3.715, c = 7.040 Å), and is 6.9 Å thick, with its lowest 44% of atoms held and Ni outermost. In rev-vdW-DF2 it had the lowest surface energy, by only 1 to 3%, of 57 endings of 9 low-index faces that aren't polar, each in its smallest cell, at chemical potentials midway between those of the film's equilibria with its two neighbouring solids. In rev-vdW-DF2's tests of this slab with Cl, CO and an adatom, a finer k-mesh than the energies' moved an energy of adsorption by up to 0.007 eV (0.5%), a wider cell (where the site was the same) by 0.009 eV (0.7%), and more held layers by 0.07 eV (5.0%), where the percentages are of those energies' mean size. The film is taken to be this form of the crystal, though it may grow in another, or be amorphous.", "method": "Plane-wave PAW DFT in our DFT code. rev-vdW-DF2 made the structures and vibrations, from starts that learned potentials proposed, and r²SCAN+rVV10, optB88-vdW and RPBE are single points on those structures. optB88-vdW is close kin to rev-vdW-DF2, so their agreement shows little, and RPBE has no dispersion, so it binds large fragments too weakly. A star marks what is adsorbed. Each fragment is alone in its cell on a clean face, where a film that grows is crowded and rough. Energies are electronic, with no zero-point energy unless they say so. The slab is Ni48Si24, with its lowest 32 atoms held, in a cell of 1.05 nm² by 25 Å, with a dipole correction. Its k-mesh is 2×2 shifted for structures and 3×3 for energies, which are extrapolated from a Gaussian smearing of 0.2 eV. Each energy had a search for lower electronic states. rev-vdW-DF2's also tested for a magnet, and the other methods have spin only where it found one. Wavenumbers are with the slab held still, so by the reduced mass the stretch of a bond to one of its atoms is too low, by up to about half where that atom is much the lighter. Reactants and products are each at their lowest found, and apart, from runs that aren't among those timed here. For a metal complex that any cycle doses, a whole silane, H2, O2, O3 and N2O, that is only among the forms in which it lands from the gas. Free molecules and solids were relaxed in rev-vdW-DF2 too, in cells and meshes of their own, and each method has one cutoff for them and the slab. Atoms count as bonded within 1.22 times the sum of their covalent radii plus 0.1 Å, and hollows of different stacking aren't told apart.", "search": "The learned potential PET-MAD began 18 scans and 40 guesses with the bonds half made, and refined the lowest, which it also tried at 24 other places. Another learned potential climbed from 32 copies of the lowest tops. DFT tried 3 of the lowest paths, and a lower one may exist. Moves between sites and conformers are taken to be faster than the step. One calculator jumped between all these structures, which is the likely cause of any warning on its trajectory's energy.", "known_errors": ["Against 15 barriers of small molecules on Ru, Rh, Ir and NiAl, derived from measurements (three are those of functionals that match molecular beams, one of them RPBE), the mean absolute error was 0.41 eV (46% of the mean size) in rev-vdW-DF2, 0.50 (55%) in r²SCAN+rVV10, 0.35 (39%) in optB88-vdW and 0.16 (18%) in RPBE. On average rev-vdW-DF2 put the 7 from the gas 0.56 eV (77%) too low, the 5 splittings on the surface 0.29 eV (31%) too low and the 3 recombinations 0.28 eV (22%) too high. In rev-vdW-DF2, 29 differences between them of over 0.2 eV (0.87 on average) were 58% off, and 86% had the right sign. So rev-vdW-DF2 missed our pass mark (0.2 eV and 25%, with differences under 50% off and 85% right in sign). RPBE met it. Trends between faces are barely tested. No measured case had a halogen, a precursor or a large ligand, or was on Mo or a silicide.", "A random 162 steps were searched again on PET-MAD alone, about three times as hard and from another seed. In rev-vdW-DF2 its top was over 0.1 eV lower (about 14% of a typical barrier) in 24, and that much higher in 11. Only 10 of the lower ones were converged saddles that lead to the products, and those were at most 0.5 eV lower.", "As a test of the program alone, VASP made r²SCAN+rVV10 single points on the same structures for 1099 steps of smaller fragments without spin. Its barriers differed from our DFT code's by a mean 0.004 eV (0.6% of their mean size), and by at most 0.03."], "outcome": "The top is a saddle that was converged on DFT's forces, with a negative curvature along its mode. DFT relaxations from its two sides gave the structures before and after it. Those could stop at 0.05 eV/Å, so either may be a shelf and no true minimum. The saddle's mode hardly changes the reacting Si–Cl distance, so it's mainly another motion, such as a turn, a slide or an approach to the slab.", "top_above_the_reactants_eV": {"rev-vdW-DF2": 0.32, "r²SCAN+rVV10": 0.36, "optB88-vdW": 0.35, "RPBE": 0.43, "range": "0.11 eV, 30% of their mean size (0.04 eV without RPBE)"}, "top_above_the_free_molecule_eV": {"rev-vdW-DF2": -1.0, "r²SCAN+rVV10": -1.14, "optB88-vdW": -1.0, "RPBE": 0.21, "range": "1.35 eV, 161% of their mean size (0.14 eV without RPBE)", "signs": "differ, but only by RPBE's"}, "reaction_energy_eV": {"rev-vdW-DF2": -1.51, "r²SCAN+rVV10": -1.54, "optB88-vdW": -1.39, "RPBE": -1.16, "range": "0.38 eV, 27% of their mean size (0.15 eV without RPBE)", "signs": "agree"}, "rates": {"about": "By transition-state theory, at kT/h over the highest in free energy of the top and the two sides, with no tunnelling, diffusion or count of equivalent paths. Where two fragments meet, a constant is per site, and is to be multiplied by both coverages. The adsorbate's atoms vibrate harmonically on a rigid slab, with imaginary modes and those under 50 cm⁻¹ raised to that, which understates the entropy of what is loosely bound.", "°C": [200, 300, 400], "forward": {"rev-vdW-DF2_zero_point_change_to_the_top_eV": -0.02, "rev-vdW-DF2_prefactor_over_the_top_at_300_°C_per_s": "3.2e+12", "log10_rate_constant_per_s": {"rev-vdW-DF2": [9.3, 9.9, 10.3], "r²SCAN+rVV10": [8.8, 9.5, 9.9], "optB88-vdW": [8.9, 9.6, 10.0], "RPBE": [8.1, 8.9, 9.5], "range": [1.2, 1.0, 0.8], "range_without_RPBE": [0.5, 0.4, 0.4]}}, "backward": {"rev-vdW-DF2_zero_point_change_to_the_top_eV": 0.0, "rev-vdW-DF2_prefactor_over_the_top_at_300_°C_per_s": "5.0e+12", "log10_rate_constant_per_s": {"rev-vdW-DF2": [-6.8, -3.4, -1.0], "r²SCAN+rVV10": [-7.6, -4.0, -1.5], "optB88-vdW": [-5.9, -2.7, -0.4], "RPBE": [-4.2, -1.3, 0.8], "range": [3.4, 2.7, 2.3], "range_without_RPBE": [1.7, 1.3, 1.1]}}, "from_the_gas": {"about": "Of an ideal gas that is trapped at every collision, and then either leaves or takes this step, on 15 sites a nm².", "collisions_per_site_and_s_at_10_Pa": [5000.0, 4500.0, 4200.0], "log10_chance_per_collision": {"rev-vdW-DF2": [0.0, 0.0, 0.0], "r²SCAN+rVV10": [0.0, 0.0, 0.0], "optB88-vdW": [0.0, 0.0, 0.0], "RPBE": [-7.4, -6.8, -6.4], "range": [7.4, 6.8, 6.4], "range_without_RPBE": [0.0, 0.0, 0.0]}}}, "in_rev-vdW-DF2": {"apart": {"SiCl3I*": "Cl to 1 Ni; I to 1 Ni", "Cl*": "Cl to 2 Ni", "SiCl2I*": "Cl to 1 Ni; Si to 2 Ni; I to 2 Ni"}, "along_the_path": {"before": {"eV_against_the_top_on_the_structures_mesh": -0.26, "parting_Si2–Cl4_Å": 2.09, "bonded": "Cl to 1 Ni; I to 1 Ni"}, "top": {"eV_against_the_top_on_the_structures_mesh": 0.0, "parting_Si2–Cl4_Å": 2.09, "bonded": "Cl to 1 Ni (×2); I to 1 Ni"}, "after": {"eV_against_the_top_on_the_structures_mesh": -1.0, "parting_Si2–Cl4_Å": 3.14, "bonded": "Cl to 1 Ni; Si to 1 Ni; Cl to 2 Ni; I to 1 Ni"}}, "at_the_top": {"bonds_to_the_slab_Å": {"Cl1–Ni(s)": [2.47], "Cl4–Ni(s)": [2.32], "I5–Ni(s)": [2.49]}, "own_bonds_Å": {"Cl1–Si2": 2.1, "Si2–Cl3": 2.07, "Si2–Cl4": 2.09, "Si2–I5": 2.54}, "bader_charge_e": -0.06, "bader_charges_e": {"Cl1": -0.69, "Si2": 2.23, "Cl3": -0.71, "Cl4": -0.69, "I5": -0.2}, "work_function_eV": {"clean": 4.95, "with_it": 4.53}, "d_band_centre_of_the_bonded_atoms_when_clean_eV": -1.43, "largest_move_of_a_slab_atom_Å": 0.34, "wavenumbers_cm-1": "80i 26 45 46 68 77 107 117 127 160 200 248 431 494 504", "structure_Å": "Cl1 0.00 0.00 2.08; Si2 -0.88 -1.80 2.72; Cl3 -0.83 -1.58 4.78; Cl4 -2.93 -1.87 2.31; I5 0.36 -4.00 2.49; Ni(s) -0.44 -0.09 -0.35; Ni(s) -2.21 -1.96 0.11; Ni(s) 0.49 -4.47 0.04"}}, "notes": ["SiCl3I* is taken as it lands from the gas, with no full bond from its Si to the slab. A form with one may be much lower, and may be the one in which it lands on another face."], "run_times": ["a search for a fragment's poses with the learned potential PET-MAD (77 atoms): 519 s on 16 vCPUs (AMD EPYC).", "a search for a step's saddles with the learned potential PET-MAD (77 atoms): 1,481 s on 16 vCPUs (AMD EPYC).", "rev-vdW-DF2 search for a saddle and its ends in our DFT code, with the learned potential PET-MAD choosing the steps, 2 runs (77 atoms): 513 to 516 s each on 16 vCPUs (AMD EPYC, Intel Xeon).", "rev-vdW-DF2 relaxation of a slab in our DFT code (72 atoms): 23 s on 16 vCPUs (AMD EPYC).", "rev-vdW-DF2 single point on a slab in our DFT code, with a search for lower electronic states, 3 runs (72 to 77 atoms): 17 to 400 s each on 16 vCPUs (AMD EPYC, Intel Xeon).", "r²SCAN+rVV10 single point on a slab in our DFT code, with a search for lower electronic states, 2 runs (72 to 77 atoms): 100 to 130 s each on 16 vCPUs (AMD EPYC).", "optB88-vdW single point on a slab in our DFT code, with a search for lower electronic states, 2 runs (72 to 77 atoms): 37 to 68 s each on 16 vCPUs (AMD EPYC, Intel Xeon).", "RPBE single point on a slab in our DFT code, with a search for lower electronic states, 2 runs (72 to 77 atoms): 30 to 64 s each on 16 vCPUs (AMD EPYC).", "searches for saddles and their ends with a learned potential, and not DFT (77 atoms): 21 s on one shared H100.", "rev-vdW-DF2 force constants of an adsorbate by finite differences in our DFT code (77 atoms): 447 s on 16 vCPUs (AMD EPYC)."]}